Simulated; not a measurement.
{"formula": "Ir5Ga3", "space_group": "Cmmm", "property": "Bader charges", "method": {"name": "r²SCAN, with Bader's analysis of the density", "program": "our DFT code", "known_error": "In our tests on over 100 crystals, our DFT code's and VASP's mean charges of an element differed by 0.01 e in the median, and by about 0.3 e at most, in perchlorates, where our DFT code's match a calculation with all the electrons."}, "notes": ["Sites are numbered by element in the order of the structure's list, and are given only where an element's atoms differ by 0.05 e or more.", "A Bader charge is not an oxidation state: in a salt it's usually smaller, and in an alloy it also counts how the atoms share the space.", "Our own script averages the atoms' charges, and gives any maximum of the density on a bond between two like atoms of a non-metal or metalloid to those atoms.", "Electrons between the atoms, as in an electride, count as an atom's unless the density has a maximum there.", "The values leave out spin–orbit coupling."], "structure": {"cell": {"a": 6.954, "b": 8.157, "c": 3.978}, "sites": [["Ir", "2a", 0, 0, 0], ["Ir", "4e", 0.25, 0.25, 0], ["Ir", "4h", 0.2791, 0, 0.5], ["Ga", "2b", 0.5, 0, 0], ["Ga", "4j", 0, 0.2236, 0.5]], "relaxed_in": "r²SCAN", "starting_structure": "a calculated one from the Alexandria database"}, "values": {"mean_charges_e": {"Ir": -0.53, "Ga": 0.89}, "charges_of_unlike_sites_e": {"Ir1": -0.32, "Ir2": -0.57, "Ir3": -0.61, "Ga1": 0.8, "Ga2": 0.94}, "mean_basin_volumes_Å3": {"Ir": 16.7, "Ga": 9.8}}, "ground_state": {"method": "r²SCAN", "program": "our DFT code", "energy_above_hull_meV_per_atom": 92, "magnetic_order": "none"}, "run_times": {"this_property": ["Our DFT code, r²SCAN single point with Bader charges (8 atoms, 792 k-points): 45 s on 4 vCPUs (Intel Xeon)."]}}